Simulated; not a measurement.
{"formula": "UI3Br", "space_group": "Cmcm", "property": "altermagnetism and spin splitting", "method": {"name": "r²SCAN+rVV10", "program": "dft", "known_error": "Its classing of a given order agreed with a second analysis for all 137 antiferromagnets in our tests, so it is as sure as the calculated order and structure."}, "notes": ["The values leave out spin–orbit coupling.", "The remaining notes are on the crystal's structure and ground state.", "A partly filled 5f shell has several states in r²SCAN, and a calculation can end in one that is up to 0.1 eV per atom above the lowest, with another gap and another ranking of the magnetic orders.", "The moments on uranium are the spins alone, without the orbital moment, which opposes the spin and is usually as large or larger. The real moments on uranium, and their order, may be quite different, or they may vanish.", "r²SCAN puts the filled 5f levels of uranium too high and the empty ones too low, so the real gap may be much wider than r²SCAN's, as it was by 1.5 to 2 eV in our tests of three dioxides.", "With spin–orbit coupling a gap in r²SCAN+rVV10 is usually too narrow, so it needn't be nearer the real one than the gap without.", "r²SCAN+rVV10 can choose the wrong magnetic order, or give one to a crystal that really has none."], "caution": "The crystal's structure or ground state is in some doubt; see the notes after the results.", "values": {"is_altermagnet": false, "largest_spin_moment_within_a_sphere_μB": 1.99}, "structure": {"cell": {"a": 4.413, "b": 17.72, "c": 11.099}, "sites": [["U", "4c", 0, 0.118, 0.25], ["I", "4c", 0, 0.954, 0.25], ["I", "8f", 0, 0.3819, 0.5553], ["Br", "4c", 0, 0.2678, 0.25]], "relaxed_in": "r²SCAN+rVV10", "starting_structure": "a calculated one from the Alexandria database"}, "ground_state": {"method": "r²SCAN+rVV10", "program": "dft", "energy_above_hull_meV_per_atom": 23, "magnetic_order": "antiferromagnetic"}, "notes_on_the_results": {"notes": ["In the calculated order, spins are parallel out to 4.41 Å, and opposed in half of the U–U pairs at 6.95 Å and in half at 7.59 Å. The real crystal's pattern can be another.", "It isn't an altermagnet, since a translation takes one spin's atoms to the other's, which makes the two spins' bands the same at every k-point. None of the orders that were searched is one.", "The remaining notes are on the crystal's structure and ground state.", "In its magnetic order, a distortion shifts atoms by up to 0.01 Å, which is averaged out in the structure that is given.", "The ground state's band edges weren't searched for again with spin–orbit coupling, so its gap with that may be too wide."]}}